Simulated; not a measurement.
{"formula": "KCaI3", "space_group": "Cmcm", "property": "refractive index and optical absorption", "method": {"name": "r²SCAN with spin–orbit coupling, by independent particles, with the shift that would give HSE06's gap without the coupling, and without excitons, local fields or phonons", "program": "dft", "known_error": "In our tests it missed 15 measured gaps of compounds of Tl, Pb or Bi by 0.4 eV on average, mostly too low, and eight refractive indices were 4% too high."}, "notes": ["Each transition is smeared by 0.1 eV, which limits how well an onset is placed.", "The onsets rest on HSE06's gap, which is too narrow in such halides, and leave out excitons, which lower a real edge and so take back part of that error. In our tests on five, that gap lay from 1.5 eV under the measured edge of absorption to 0.3 above it.", "The remaining notes are on the crystal's structure and ground state.", "The gap of a halide in r²SCAN+rVV10 is typically 25 to 35% too narrow, by our tests.", "With spin–orbit coupling a gap in r²SCAN+rVV10 is usually too narrow, so it needn't be nearer the real one than the gap without."], "values": {"refractive_index_at_long_wavelengths": 1.88, "electronic_permittivity": 3.53, "refractive_index_at_589_nm": 1.93, "refractive_index_at_589_nm_by_polarisation": {"along a": 1.93, "along b": 1.92, "along c": 1.93}, "birefringence_at_long_wavelengths": 0.009, "birefringence_at_589_nm": 0.01, "abbe_number": 25, "onset_of_direct_absorption_at_1_per_μm_eV": 4.74, "onset_above_band_gap_eV": 0.4, "onset_of_direct_absorption_at_10_per_μm_eV": 5.42, "direct_absorption_at_589_nm_per_μm": 0, "efficiency_of_an_ideal_solar_cell_0.5_μm_thick_by_direct_absorption_percent": 0.0}, "structure": {"cell": {"a": 4.537, "b": 14.973, "c": 11.579}, "sites": [["K", "4c", 0, 0.2508, 0.25], ["Ca", "4a", 0, 0, 0], ["I", "4c", 0, 0.9272, 0.25], ["I", "8f", 0, 0.362, 0.5574]], "relaxed_in": "r²SCAN+rVV10", "starting_structure": "a calculated one from the Materials Project"}, "ground_state": {"method": "r²SCAN+rVV10", "program": "dft", "energy_above_hull_meV_per_atom": 0, "magnetic_order": "none"}, "notes_on_the_results": {"notes": ["Every transition is moved up by 0.63 eV, which without the coupling would make the least direct gap 4.77 eV, as in HSE06. The coupling narrows r²SCAN's least direct gap by 0.28 eV, to 3.86 eV, which the shift makes 4.49 eV. It narrows r²SCAN's band gap by 0.28 eV, and the same change turns the 4.62 eV in HSE06 into 4.34 eV.", "Some polarisation reaches 1 per μm at 4.60 eV, and at 5.18 eV all of them do, a spread of 0.58 eV. By axis, it is first reached at 4.60 eV along a, 5.04 eV along b and 5.18 eV along c.", "Up to 11 eV, the mean ε₂, smoothed by 0.1 eV, has a peak of 6.5 at 7.5 eV.", "Without the coupling, by the same functional and shift, absorption would reach 1 per μm at 5.00 eV, which is 0.38 eV above its band gap of 4.62 eV; the spread between polarisations would be 0.56 eV; the index at 589 nm would be 1.92; the Abbe number would be 26.0; a film's efficiency would be 0.0%."]}, "run_times": {"this_property": ["r²SCAN single point, 2 runs (10 atoms): 15 s (24 k-points) and 30 s (120 k-points) on 4 vCPUs (Intel Xeon).", "r²SCAN single point with band energies, 2 runs (10 atoms, 24 k-points): 23 s (bands at 8 k-points) and 54 s (bands at 49 k-points) on 4 vCPUs (Intel Xeon).", "HSE06 single point with band energies (10 atoms, 20 k-points, bands at 4 k-points): 17 s on 16 vCPUs (AMD EPYC).", "r²SCAN+SOC single point with band energies (10 atoms, 24 k-points, with a search for the band edges over many further k-points): 18 s on 16 vCPUs (Intel Xeon).", "r²SCAN+SOC single point with independent-particle optics (10 atoms, 81 k-points, 2,187-point k-mesh for the optics, 292 bands): 15 min on 16 vCPUs (AMD EPYC).", "r²SCAN single point with independent-particle optics (10 atoms, 81 k-points, 2,187-point k-mesh for the optics, 146 bands): 2.1 min on 16 vCPUs (Intel Xeon).", "r²SCAN single point with independent-particle optics (10 atoms, 40 k-points, 20-point k-mesh for the optics, 146 bands, k·p interpolation between the k-points): 2.1 min on 4 vCPUs (Intel Xeon).", "Together these used 5.1 vCPU-hours."]}}